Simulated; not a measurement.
{"formula": "SrRuO3", "space_group": "Pm-3m", "property": "magnetic ordering temperature, exchange couplings and magnons", "method": {"name": "r²SCAN linear response, with a classical Monte Carlo", "program": "The DFT code and UppASD 6.0.2"}, "notes": ["These values belong to the calculated collinear order, which may well not be the real one, and another order would have others.", "The spins are turned slightly, with all the electrons free to relax, and the energy is mapped on E = −Σ J e·e over pairs of unit vectors, so a positive J favours parallel spins.", "The Curie–Weiss temperature is much rougher than an ordering temperature, and can have the wrong sign where couplings compete.", "A coupling's neighbours are the number of such pairs that an atom of its first site has, on average.", "The remaining notes are on the crystal's structure and ground state.", "A real form can lie above another if it is made at high pressure or temperature. DFT can also misrank two forms, as r²SCAN puts rutile above anatase, and hcp Co above bcc.", "Without a U, r²SCAN can turn an insulating oxide or halide with moments into a metal.", "r²SCAN can give a metal moments that are too large, or that the real one lacks, and can choose the wrong order."], "caution": "Some of these results are doubtful; see the notes after them.", "structure": {"cell": {"a": 3.938}, "sites": [["Sr", "1a", 0, 0, 0], ["Ru", "1b", 0.5, 0.5, 0.5], ["O", "3c", 0, 0.5, 0.5]], "relaxed_in": "r²SCAN", "starting_structure": "a calculated one from the Materials Project"}, "values": {"curie_temperature_K": 450, "mean_field_temperature_K": 759, "curie_weiss_temperature_K": 759, "model_keeps_the_order": true, "magnon_bandwidth_meV": 523, "spin_wave_stiffness_meV_Å2": 260, "exchange_stiffness_pJ_per_m": 3.5, "mean_spins_with_what_they_induce_μB": {"Ru": 2.06}, "chief_couplings": [{"pair": "Ru–Ru", "distance_Å": 3.94, "neighbours": 6, "J_meV": 43.8}, {"pair": "Ru–Ru", "distance_Å": 5.57, "neighbours": 12, "J_meV": -4.8}, {"pair": "Ru–Ru", "distance_Å": 7.88, "neighbours": 6, "J_meV": -3.8}]}, "measured": ["Measured on SrRuO3 (Pnma): Curie temperature 162 K (specific heat jump).", "Measured on SrRuO3 (Pnma): Curie temperature 164 K.", "Measured on SrRuO3 (perovskite, Pnma): Curie temperature 160 K (approximate).", "Measured on SrRuO3 (perovskite, Pnma): Curie-Weiss temperature 161 K (magnetic susceptibility).", "Measured on SrRuO3 (Pnma): Curie-Weiss temperature 164 K (polycrystal, Curie-Weiss fit).", "Measured on SrRuO3 (Pnma): spin stiffness 94.2 meV Å² (at 10 K, by inelastic neutron scattering, on coaligned single crystals)."], "ground_state": {"method": "r²SCAN", "program": "dft", "energy_above_hull_meV_per_atom": 26, "magnetic_order": "ferromagnetic"}, "notes_on_the_results": {"notes": ["An oxide or a halide without a gap is often a false metal, whose couplings can be far from the real crystal's.", "In this calculation it is a metal. The moment on O (0.20 μB) counts as induced, and not as a spin. Induced moments are by Hirshfeld's partitioning.", "All of one atom's couplings add up to: Ru +196 meV. The model fades them out between 12 and 24 Å, and each sum is of the faded ones, though the chief couplings are given whole.", "In the model this order is stable against every small turn, so no spiral, canting or other order lies lower.", "Couplings that oppose this order cancel 32% of those that favour it. The Monte Carlo's figure is sensitive to errors in that share.", "The magnons are from linear spin-wave theory without anisotropy. The higher magnons would be broadened by the electrons' spin flips.", "The response is on a k-mesh of 1,458 points, with a smearing of 0.1 eV.", "A metal's distant couplings converge slowly. In our test on 142 metals of up to 16 atoms, by the force theorem, a k-mesh 1.5 times as fine, with the couplings faded out by 36 Å, changed the mean-field temperature by a median 1%. It changed those stiffnesses and magnon speeds that we would give as values by a median 3%, and one in ten by over 14%, and it reversed the order's stability against small turns in 9 of the metals.", "The remaining notes are on the crystal's structure and ground state.", "The crystal lies 26 meV per atom above another structure of this formula, one from the Materials Project in space group Pnma.", "The ground state leaves out spin–orbit coupling, which is strong on Ru, and can change or remove the moments, and with them the order and any gap."]}, "run_times": {"this_property": ["r²SCAN single point (5 atoms, 256 k-points, spin-polarised, light settings): 3 s on 4 vCPUs (Intel Xeon).", "r²SCAN single point with exchange couplings (5 atoms, 1,458 k-points, spin-polarised): 3.2 min on 4 vCPUs (Intel Xeon).", "UppASD, classical Heisenberg Monte Carlo temperature scan with the model's ground state and spin waves (1 spin and 474 couplings per cell, supercells of some thousands of spins): 6.3 min on 2 vCPUs (Intel Xeon).", "Together these used 26 vCPU-minutes."]}}